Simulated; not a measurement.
{"formula": "ThRh2Cd", "space_group": "P4/mmm", "property": "orbital make-up of the electronic states", "method": {"name": "r²SCAN, with Löwdin's projections of the states", "program": "our DFT code", "known_error": "In our tests on 61 crystals, our DFT code and VASP agreed within 0.05 eV on a centre and 1 point on a share nine times in ten, but another choice of orbitals often changes a share by 10 to 60% of itself, and typically moves a centre by 0.1 eV, or by 0.3 for an early metal's d and 0.7 for a metal's p."}, "notes": ["Our DFT code projects the states on free atoms' orbitals, made orthogonal by Löwdin's method, and our own script averages over energy, so counts and shares are approximate.", "A shell's centre is the mean energy of the middle 80% of its filled states, over all its element's atoms, and its marks are the means around their 10% and 90% points. Its count includes its share of the bonds, so a formally empty shell has one too.", "In our tests against measurement (in arXiv:1505.05245 and arXiv:2007.11150), r²SCAN put the d states of Zn and Cd 1.6 to 3.2 eV too high.", "Energies are from the Fermi level, and states are counted down to −12 eV, or −17 for Th 6d and Cd 4d. A shell may have gaps between its marks, so its centre is a mean and needn't be a level. Weight in a distant band can pull a mark far out, and the centre too.", "Densities of states are of both spins, and are converged to about 5%, except beside narrow peaks and in dips. Those at the Fermi level are averaged over about 0.1 eV, so beside a steep edge they take in its tail.", "The rest of the states lies in shells that aren't named, such as most elements' outer s, or in no orbital, as between the atoms. Most metals' empty p shells aren't projected on, so their neighbours' counts and shares take in part of that weight.", "The d shell of Th is wide enough to take in part of the neighbours' states, so its weight in the filled states and at the Fermi level can be too high.", "The f shell of Th is empty in the free atom, so its count is mixed in from other states, and its weight in the filled states and at the Fermi level depends much on the projection.", "These states are calculated without spin–orbit coupling, which would split Th 5f and Th 6d."], "caution": "The crystal's structure or ground state is in some doubt; see the notes after the results.", "structure": {"cell": {"a": 4.513, "c": 3.727}, "sites": [["Th", "1a", 0, 0, 0], ["Rh", "2e", 0, 0.5, 0.5], ["Cd", "1c", 0.5, 0.5, 0]], "relaxed_in": "r²SCAN", "starting_structure": "a calculated one from the Open Quantum Materials Database"}, "values": {"filled_shells": {"Th 6d": {"electrons_per_atom": 2.9, "centre_eV": -3.77, "lower_mark_eV": -5.8, "upper_mark_eV": -1.5}, "Th 5f": {"electrons_per_atom": 0.7, "centre_eV": -2.88, "lower_mark_eV": -4.5, "upper_mark_eV": -1.4}, "Rh 4d": {"electrons_per_atom": 8.4, "centre_eV": -3.1, "lower_mark_eV": -4.5, "upper_mark_eV": -2.0}, "Cd 4d": {"electrons_per_atom": 9.9, "centre_eV": -9.74, "lower_mark_eV": -9.9, "upper_mark_eV": -9.5}}, "states_at_the_fermi_level_per_eV_per_atom": 0.23, "mean_states_per_eV_per_atom_in_ranges_from_the_fermi_level": {"−1.5 to 0 eV": 0.19, "−0.3 to 0 eV": 0.14, "0 to 0.3 eV": 0.4, "0 to 1.5 eV": 0.76}, "shares_at_the_fermi_level_percent": {"Th 6d": 34, "Rh 4d": 24, "Th 5f": 8, "Cd 4d": 1, "the rest": 32}, "states_at_the_fermi_level_per_eV_per_atom_of_its_element": {"Th 6d": 0.31, "Th 5f": 0.076, "Rh 4d": 0.11, "Cd 4d": 0.011}}, "ground_state": {"method": "r²SCAN", "program": "our DFT code", "energy_above_hull_meV_per_atom": 0, "magnetic_order": "none"}, "notes_on_the_results": {"notes": ["Within 1.5 eV of the Fermi level the density of states, per eV and atom and averaged over about 0.1 eV, is highest (1.32) at +0.45 eV. It stays above half of that from +0.28 to +1.18 eV. Within 1.5 eV of the Fermi level it is lowest (0.10) at −0.50 eV.", "The remaining notes are on the crystal's structure and ground state.", "Learned potentials relaxed some other structures of this formula and put them higher, and DFT didn't calculate them, so one may still be lower."]}, "run_times": {"this_property": ["Our DFT code, r²SCAN single point with density of states (4 atoms, 640 k-points, 4,050-point k-mesh for the density of states): 32 s on 4 vCPUs (Intel Xeon)."]}}